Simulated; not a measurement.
{"formula": "Sr3Cr2O8", "space_group": "P-1", "property": "Bader charges", "method": {"name": "r²SCAN+U (U = 1 eV on Cr), with Bader's analysis of the density", "program": "our DFT code", "known_error": "In our tests on over 100 crystals, our DFT code's and VASP's mean charges of an element differed by 0.01 e in the median, and by about 0.3 e at most, in perchlorates, where our DFT code's match a calculation with all the electrons."}, "notes": ["Sites are numbered by element in the order of the structure's list, and are given only where an element's atoms differ by 0.05 e or more.", "A Bader charge is not an oxidation state: in a salt it's usually smaller, and in an alloy it also counts how the atoms share the space.", "Our own script averages the atoms' charges, and gives any maximum of the density on a bond between two like atoms of a non-metal or metalloid to those atoms.", "The remaining notes are on the crystal's structure and ground state.", "r²SCAN+U can choose the wrong magnetic order, or give one to a crystal that really has none."], "caution": "The crystal's structure or ground state is in some doubt; see the notes after the results.", "values": {"mean_charges_e": {"Sr": 1.66, "Cr": 2.08, "O": -1.14}, "charges_of_unlike_sites_e": {"O1": -1.16, "O2": -1.15, "O3": -1.11, "O4": -1.11, "O5": -1.16, "O6": -1.15, "O7": -1.15, "O8": -1.14}, "mean_basin_volumes_Å3": {"Sr": 16.3, "Cr": 7.4, "O": 14.6}}, "structure": {"cell": {"a": 5.575, "b": 7.423, "c": 9.314, "alpha": 69.55, "beta": 89.89, "gamma": 89.78}, "sites": [["Sr", "2i", 0.2051, 0.2482, 0.2522], ["Sr", "2i", 0.2474, 0.6605, 0.4447], ["Sr", "2i", 0.25, 0.8483, 0.0409], ["Cr", "2i", 0.2603, 0.0633, 0.6541], ["Cr", "2i", 0.2608, 0.4405, 0.8421], ["O", "2i", 0.0117, 0.0492, 0.7657], ["O", "2i", 0.0372, 0.4741, 0.7105], ["O", "2i", 0.2177, 0.6144, 0.9158], ["O", "2i", 0.2235, 0.8973, 0.5719], ["O", "2i", 0.2452, 0.2188, 0.9815], ["O", "2i", 0.2873, 0.286, 0.5177], ["O", "2i", 0.4666, 0.5498, 0.2415], ["O", "2i", 0.4925, 0.97, 0.2334]], "relaxed_in": "r²SCAN+U (U = 1 eV on Cr)", "starting_structure": "a calculated one from the Alexandria database"}, "ground_state": {"method": "r²SCAN+U", "program": "our DFT code", "energy_above_hull_meV_per_atom": 0, "magnetic_order": "ferromagnetic", "kind_of_order_is_decided_in_this_method": false}, "notes_on_the_results": {"notes": ["The remaining notes are on the crystal's structure and ground state.", "The magnetic order is undecided, since the lowest states are too close to rank with confidence.", "The gap depends on the order: in r²SCAN+U and on the same k-points, another state, with opposed spins and no net moment, has a gap that is 0.19 eV wider.", "In our tests on oxides of tetravalent or pentavalent Cr, so narrow a gap in r²SCAN with a U was typically a quarter of HSE06's. So it may be several times too narrow, though the only one that we could set against measurement was too wide."]}, "run_times": {"this_property": ["Our DFT code, r²SCAN+U single point with Bader charges (26 atoms, 128 k-points, spin-polarised): 93 s on 16 vCPUs (AMD EPYC)."]}}